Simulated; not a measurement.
{"formula": "FeCo", "space_group": "P2_1/m", "property": "Bader charges", "method": {"name": "r²SCAN, with Bader's analysis of the density", "program": "our DFT code", "known_error": "In our tests on over 100 crystals, our DFT code's and VASP's mean charges of an element differed by 0.01 e in the median, and by about 0.3 e at most, in perchlorates, where our DFT code's match a calculation with all the electrons."}, "notes": ["Sites are numbered by element in the order of the structure's list, and are given only where an element's atoms differ by 0.05 e or more.", "A Bader charge is not an oxidation state: in a salt it's usually smaller, and in an alloy it also counts how the atoms share the space.", "Our own script averages the atoms' charges, and gives any maximum of the density on a bond between two like atoms of a non-metal or metalloid to those atoms.", "Electrons between the atoms, as in an electride, count as an atom's unless the density has a maximum there.", "The remaining notes are on the crystal's structure and ground state.", "r²SCAN puts the magnetic metals Cr, Fe and Co too low in energy beside many of their compounds, so one that has been made can seem unstable, most of all where that element is among its competing phases.", "r²SCAN can give a metal moments that are too large, or that the real one lacks, and can choose the wrong order."], "values": {"mean_charges_e": {"Fe": 0.19, "Co": -0.19}, "charges_of_unlike_sites_e": {"Fe1": 0.23, "Fe2": 0.16}, "mean_basin_volumes_Å3": {"Fe": 11.0, "Co": 11.7}}, "structure": {"cell": {"a": 4.708, "b": 4.004, "c": 4.905, "beta": 100.05}, "sites": [["Fe", "2e", 0.125, 0.25, 0.1851], ["Fe", "2e", 0.6327, 0.25, 0.4377], ["Co", "2e", 0.1268, 0.25, 0.6869], ["Co", "2e", 0.6278, 0.25, 0.9374]], "relaxed_in": "r²SCAN", "starting_structure": "a calculated one from the Alexandria database"}, "ground_state": {"method": "r²SCAN", "program": "our DFT code", "energy_above_hull_meV_per_atom": 55, "magnetic_order": "ferromagnetic"}, "notes_on_the_results": {"notes": ["The remaining notes are on the crystal's structure and ground state.", "The crystal lies 55 meV per atom above another structure of this formula, a measured one (COD 9004229) in space group Pm-3m."]}, "run_times": {"this_property": ["Our DFT code, r²SCAN single point with Bader charges (8 atoms, 924 k-points, spin-polarised): 77 s on 16 vCPUs (Intel Xeon)."]}}